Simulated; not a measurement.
{"formula": "C6H6BrCdNO3", "space_group": "P-1", "property": "band gap", "method": {"name": "HSE06, without phonons or spin–orbit coupling, but for the values that name the coupling", "program": "dft"}, "notes": ["Coordinates of k are in the reciprocal axes of the conventional cell."], "structure": {"cell": {"a": 6.941, "b": 7.99, "c": 8.8, "alpha": 74.05, "beta": 92.03, "gamma": 66.51}, "sites": [["N", "2i", 0.2125, 0.1603, 0.2018], ["H", "2i", 0.1431, 0.2978, 0.3734], ["H", "2i", 0.2928, 0.5952, 0.9436], ["H", "2i", 0.2815, 0.0433, 0.0181], ["H", "2i", 0.3422, 0.3168, 0.8429], ["H", "2i", 0.3486, 0.3775, 0.5287], ["H", "2i", 0.3696, 0.1705, 0.621], ["Cd", "2i", 0.1941, 0.8911, 0.3633], ["C", "2i", 0.1905, 0.306, 0.2564], ["C", "2i", 0.2028, 0.6204, 0.235], ["C", "2i", 0.2215, 0.4637, 0.168], ["C", "2i", 0.267, 0.1652, 0.0565], ["C", "2i", 0.2734, 0.4707, 0.0158], ["C", "2i", 0.2989, 0.3181, 0.9599], ["O", "2i", 0.1876, 0.7769, 0.1428], ["O", "2i", 0.2055, 0.589, 0.3859], ["O", "2i", 0.4346, 0.2587, 0.618], ["Br", "2i", 0.2427, 0.9253, 0.6582]], "relaxed_in": "r²SCAN+rVV10", "starting_structure": "a measured one from the Crystallography Open Database"}, "values": {"band_gap_eV": 4.73, "gap_type": "indirect, but nearly direct", "valence_top_at": "zone-boundary point k = (0, 0.5, 0)", "conduction_bottom_at": "zone-boundary point k = (0, 0, 0.5)", "least_direct_gap_eV": 4.74, "least_direct_gap_at": "zone-boundary point k = (0, 0, 0.5)", "band_gap_with_spin_orbit_eV": 4.72}, "ground_state": {"method": "r²SCAN+rVV10", "program": "dft", "energy_above_hull_meV_per_atom": 164, "band_gap_eV": 3.68, "magnetic_order": "none"}, "notes_on_the_results": {"notes": ["The gap with spin–orbit coupling is HSE06's, less the 0.01 eV that the coupling takes from the gap in r²SCAN on this structure."], "on_the_method": {"known_error": "In our tests on crystals other than halides to which it gave 4 to 6 eV, HSE06 missed 14 measured band gaps by 0.4 eV on average, nearly always too narrow, and 28 edges of absorption by as much, either way."}}, "run_times": {"this_property": ["HSE06 single point with band energies (36 atoms, 18 k-points, bands at 6 k-points): 32 s on 16 vCPUs (AMD EPYC).", "r²SCAN single point, 2 runs (36 atoms): 10 s (24 k-points) and 17 s (120 k-points) on 16 vCPUs (AMD EPYC).", "r²SCAN single point with band energies, 2 runs (36 atoms, 24 k-points): 10 s (bands at 7 k-points) and 14 s (bands at 106 k-points) on 16 vCPUs (AMD EPYC).", "r²SCAN+SOC single point with band energies (36 atoms, 24 k-points, with a search for the band edges over many further k-points): 24 s on 16 vCPUs (AMD EPYC).", "Together these used 29 vCPU-minutes.", "Of these, the runs added for a study of the band edges with spin–orbit coupling (methods run: r²SCAN, r²SCAN+SOC) used 20 vCPU-minutes.", "A calculation may also rest on runs that weren't added for it."]}}